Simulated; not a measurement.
{"formula": "Ca3Al3TaSi2O14", "space_group": "P321", "property": "lattice thermal conductivity", "of": {"temperature_K": 300}, "method": {"name": "the phonons' Boltzmann equation with three-phonon, four-phonon and isotope scattering, and wave-like tunnelling between branches, on forces from r²SCAN", "program": "The DFT code, phono3py 4.13 and FourPhonon 1.3, with our own scripts for the force constants", "known_error": "In our test of r²SCAN near 300 K on 44 crystals that are bonded in three dimensions, it lay typically 13% above single crystals' measured values and 50% above polycrystals', and one in ten was off by a factor of 2."}, "notes": ["The crystal is taken as perfectly ordered, and any mixing of its elements on one kind of site, as in a solid solution, would usually lower the conductivity, and greatly if their masses differ widely.", "The conductivity is a mean over directions, for the perfect lattice as it is at 0 K, whether or not that survives to this temperature.", "The force constants were fitted to the forces in 62 randomly displaced supercells, with Born charges found by perturbation theory with r²SCAN.", "The strongest bonds set the cubic forces' share, which says little of a loosely held atom.", "The carriers' medians are weighted by the heat that each mode carries, and that of the free path needn't be the product of the other two. These medians follow whichever modes still carry the heat, so more scattering can raise them.", "Branches are counted from the lowest at each wavevector.", "The phonons' mesh has 225 wavevectors, and a listed mode's share of the heat is that of all its equivalent wavevectors together. The modes nearest Γ also stand for the longer waves that the mesh misses, so their shares, and those of the lowest frequencies, depend on the mesh. The four-phonon rates are sampled at random, so the lifetime and share of a mode that is scattered mostly that way can be far off.", "Tunnelling between branches is in the conductivity, and is left out of the shares of the heat and of the medians.", "The grains' walls are taken to scatter every phonon. The values by axis within one grain have the bulk crystal's tunnelling.", "An element's sites are numbered in the order in which the structure lists them.", "Wavevectors q are in the reciprocal axes of the conventional cell.", "The values leave out spin–orbit coupling.", "The remaining notes are on the crystal's structure and ground state.", "In a wide-gap oxide of Ti, V, Nb, Ta, Mo or W, the gap in r²SCAN is typically 0 to 15% below the measured edge of absorption, by our tests."], "values": {"conductivity_W_per_m_K": 1.7, "conductivity_by_axis_W_per_m_K": {"a": 1.6, "b": 1.6, "c": 2.0}, "isotopically_pure_conductivity_W_per_m_K": 1.7, "conductivity_in_100_nm_grains_W_per_m_K": 1.6, "conductivity_by_axis_within_one_100_nm_grain_W_per_m_K": {"a": 1.5, "b": 1.5, "c": 1.9}, "frequency_below_which_heat_is_carried_in_100_nm_grains_cm-1": {"50%": 132, "90%": 488}, "percent_of_heat_by_the_lowest_three_branches_in_100_nm_grains": 39, "lattice_thermal_diffusivity_mm2_per_s": 0.71, "isochoric_heat_capacity_MJ_per_m3_K": 2.39, "heat_carriers": {"median_free_path_nm": 1.8, "median_speed_km_per_s": 2.0, "median_lifetime_ps": 0.93, "percent_of_heat_capacity_that_carries_half_the_heat": 4.9}, "frequency_below_which_heat_is_carried_cm-1": {"50%": 118, "90%": 479}, "percent_of_heat_by_frequency_cm-1": {"0 to 100": 47, "100 to 200": 14, "200 to 300": 15, "300 to 400": 11, "400 to 500": 4, "500 to 600": 2, "600 to 700": 2, "over 700": 5}, "percent_of_heat_by_branch": {"1": 16, "2": 17, "3": 9, "4": 5, "5": 2, "6": 2, "7 to 69": 50}, "modes_that_carry_the_most_heat": [{"branch": 3, "at": "q = (0, 0, 1/9)", "equivalent_wavevectors": 2, "frequency_cm-1": 57, "speed_km_per_s": 6.9, "lifetime_ps": 5.0, "percent_of_heat": 5.0}, {"branch": 1, "at": "q = (1/5, 0, 0)", "equivalent_wavevectors": 6, "frequency_cm-1": 32, "speed_km_per_s": 3.1, "lifetime_ps": 5.5, "percent_of_heat": 4.2}, {"branch": 1, "at": "q = (0, 1/5, 1/9)", "equivalent_wavevectors": 6, "frequency_cm-1": 41, "speed_km_per_s": 3.0, "lifetime_ps": 5.6, "percent_of_heat": 3.2}, {"branch": 2, "at": "q = (1/5, 0, 1/9)", "equivalent_wavevectors": 6, "frequency_cm-1": 45, "speed_km_per_s": 3.4, "lifetime_ps": 3.8, "percent_of_heat": 2.7}, {"branch": 2, "at": "q = (0, 1/5, 1/9)", "equivalent_wavevectors": 6, "frequency_cm-1": 43, "speed_km_per_s": 3.0, "lifetime_ps": 4.6, "percent_of_heat": 2.6}, {"branch": 2, "at": "q = (0, 0, 1/9)", "equivalent_wavevectors": 2, "frequency_cm-1": 27, "speed_km_per_s": 3.5, "lifetime_ps": 9.0, "percent_of_heat": 2.3}, {"branch": 2, "at": "q = (1/5, 0, 2/9)", "equivalent_wavevectors": 6, "frequency_cm-1": 62, "speed_km_per_s": 2.9, "lifetime_ps": 3.3, "percent_of_heat": 1.4}, {"branch": 2, "at": "q = (1/5, 0, 0)", "equivalent_wavevectors": 6, "frequency_cm-1": 33, "speed_km_per_s": 3.0, "lifetime_ps": 2.0, "percent_of_heat": 1.4}], "heat_capacity_weighted_anharmonic_linewidth_percent_of_frequency": 3.7, "cubic_forces_at_classical_thermal_displacements_percent_of_harmonic": 14, "four_phonon_percent_of_heat_carrying_phonons_scattering": 21, "tunnelling_percent_of_conductivity": 41}, "structure": {"cell": {"a": 8.019, "c": 4.909}, "sites": [["Ca", "3e", 0.4231, 0, 0], ["Al", "3f", 0.7428, 0, 0.5], ["Ta", "1a", 0, 0, 0], ["Si", "2d", "1/3", "2/3", 0.4559], ["O", "2d", "1/3", "2/3", 0.7814], ["O", "6g", 0.0917, 0.2269, 0.7586], ["O", "6g", 0.1551, 0.6834, 0.3198]], "relaxed_in": "r²SCAN", "starting_structure": "a calculated one from the Materials Cloud three-dimensional crystals database, as copied in the data set Massive Atomic Diversity"}, "ground_state": {"method": "r²SCAN", "program": "dft", "energy_above_hull_meV_per_atom": 13, "magnetic_order": "none"}, "notes_on_the_results": {"notes": ["The conductivity would be 23% higher without four-phonon scattering, and unchanged in the relaxation-time approximation.", "Our own correction for the longest sound waves, which phono3py's mesh samples poorly, gives 6% of the conductivity.", "Tunnelling isn't calculated again for the mean values without four-phonon scattering, with one isotope of each element and in grains, but is held at 0.70 W/(m K).", "By the fitted force constants, the lowest optical mode at Γ is 67 cm⁻¹, with 78% of its kinetic energy on O (75% on O3) and 14% on Ca; and the lowest mode of the waves that double the cell, at M, is 59 cm⁻¹, with 34% of its kinetic energy on Ta, 30% on O (18% on O2 and 10% on O3) and 23% on Ca.", "A separate calculation of its harmonic spectrum, by frozen waves, found no imaginary mode at its own wavevectors."]}, "run_times": {"this_property": ["Drawing of randomly displaced supercells: 2 s on 4 vCPUs (AMD EPYC).", "r²SCAN single point, 56 runs: from 8 s (69 atoms, 6 k-points) to 26 s (115 atoms, 4 k-points) on 16 vCPUs (AMD EPYC), summing to 12 min.", "r²SCAN single point, 10 runs: from 20 s to 30 s (both of those: 69 atoms, 4 k-points) on 4 vCPUs (AMD EPYC), summing to 3.9 min.", "r²SCAN DFPT permittivity and Born charges with their ground state (23 atoms, 36 k-points, further k-points of its own for the field's response): 14 s on 16 vCPUs (AMD EPYC).", "phono3py and FourPhonon, phonon Boltzmann transport with three-phonon scattering and randomly sampled four-phonon processes, after a fit of force constants to given forces (23 atoms, 225 three-phonon q-points): 3.1 min on 16 vCPUs (Intel Xeon).", "Together these used 4.3 vCPU-hours."]}}